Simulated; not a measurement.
{"material": "amorphous C₉₅H₅ at 2.440 g/cm³", "family": "covalent amorphous films", "design": {"base": "C", "second": "H", "second_percent": 5, "third": null, "third_percent": 0, "fourth": null, "fourth_percent": 0, "packing": 72}, "nominal_atomic_percent": {"C": 95.0, "H": 5.0}, "method": "One cell of this glass, which learned potentials quenched from the melt and DFT then relaxed. One cell's values scatter about the glass's. Springs hindered gas molecules from forming while it was hot, and where there is Si they also hinder any O from bonding to C or H. The density is an input. So fast a quench leaves far more dangling bonds than a real film has, and the composition may really crystallise or unmix. VASP then calculated the cells in r²SCAN+rVV10 at one k-point, without spin. A cell counts as relaxed if no force is over 0.15 eV/Å. A learned potential proposes how the ions follow a strain or a field, and directions in which it slides are pinned. That can leave one cell's modulus a fifth too high. The moduli are Voigt's averages, an upper bound. Neighbours are counted within 0.4 Å of the sum of their covalent radii but not across four-membered rings, and their means are over the atoms other than hydrogen. The mean bond length averages each kind of bond's median, and leaves out bonds to hydrogen. The formation energy is from the elements' crystals and molecules, whose runs had their own cutoff and k-meshes, with no correction. The electrons' responses are plain r²SCAN's. The spectrum is of independent electrons on a finer mesh, with the empty bands raised by HSE06's shift. The index is at 633 nm, from ε∞ in a finite field, with that spectrum's dispersion. A defect's absorption can pull a cell's index below √ε∞.", "check_against_measurements": {"summary": "Against measurements on deposited films, at their measured densities, this method's mean error, and its root-mean-square error in a change, were: Young's modulus 15% high and 31% (9 cases, and 4 with no value); index 31% high and 76% (10 cases, and 7 with no value); dielectric constant κ 4% low and 23% (13 cases, and 1 with no value). Over amorphous materials of all sorts, they were 1% high and 2% for 50 bond lengths, and 1% high and 13% for 53 coordination numbers. The index did no better than predicting no change. No formation energy or thermal conductivity was compared.", "properties": {"Young's modulus": {"bar": "missed, with an error in a change of 31%, against a bar of 22% and 143% for predicting no change", "least_change_taken_as_resolved": "37%"}, "dielectric constant κ": {"bar": "missed, with an error in a change of 23%, against a bar of 15% and 40% for predicting no change", "least_change_taken_as_resolved": "27%"}, "mean bond length": {"bar": "missed, with an error in a change of 2.7% among films, against a bar of 2% and 22% for predicting no change", "least_change_taken_as_resolved": "4%"}, "mean coordination number": {"bar": "missed, with an error in a change of 13% (15% among films), against a bar of 10% and 69% for predicting no change", "least_change_taken_as_resolved": "17%"}}, "failed": {"refractive index": "an error in a change of 76%, against a bar of 3.5% and 18% for predicting no change"}}, "atoms_in_the_cell": {"C": 99, "H": 6}, "density_g_per_cm3": 2.44, "youngs_modulus_gpa": 330.139, "mean_coordination": 3.192, "mean_bond_length_angstrom": 1.438, "formation_energy_ev_per_atom": 0.545, "pressure_gpa": 5.418, "bulk_modulus_gpa": 227.81, "shear_modulus_gpa": 131.167, "hse06_gap_between_levels_at_gamma_ev": 0.381, "failures": ["It gave no response to a field. Its gap in r²SCAN is under 0.25 eV, which is too narrow for a finite field."], "structure_from_the_learned_potential": {"cubic_cell_side_angstrom": 9.335, "positions_angstrom": {"C": [[5.091, 2.159, 2.005], [7.332, 0.627, 2.023], [2.796, 4.185, 4.703], [2.419, 5.279, 3.952], [5.653, 7.242, 6.961], [5.033, 1.258, 8.397], [4.361, 6.589, 4.504], [9.002, 3.626, 6.109], [6.143, 1.574, 5.011], [0.427, 8.424, 6.614], [2.566, 0.845, 3.185], [2.111, 4.658, 8.37], [0.366, 3.249, 9.283], [8.626, 0.992, 2.335], [7.498, 8.881, 7.685], [6.392, 6.709, 3.263], [5.351, 5.905, 6.644], [5.424, 7.573, 4.031], [1.846, 0.39, 8.684], [7.891, 1.689, 9.049], [0.465, 0.37, 6.107], [0.889, 7.108, 6.053], [8.615, 1.15, 6.153], [9.064, 5.619, 0.593], [8.909, 6.248, 6.153], [3.471, 8.093, 7.687], [1.826, 3.006, 2.243], [1.64, 0.722, 5.365], [4.545, 7.78, 1.301], [7.612, 6.263, 3.732], [6.796, 5.093, 8.381], [3.229, 6.406, 3.753], [2.911, 0.051, 7.995], [8.132, 6.594, 0.398], [4.119, 3.373, 6.561], [1.909, 0.034, 4.171], [6.358, 1.578, 2.68], [8.241, 6.848, 7.355], [0.395, 3.291, 2.715], [7.335, 2.683, 3.263], [2.86, 6.788, 7.867], [4.902, 3.543, 1.875], [0.061, 4.6, 3.238], [2.378, 2.248, 3.317], [4.197, 1.143, 1.434], [1.461, 6.402, 2.243], [5.18, 8.893, 4.186], [8.487, 6.903, 4.755], [8.976, 8.856, 9.156], [4.943, 0.598, 0.362], [3.365, 2.183, 6.623], [8.298, 7.935, 0.935], [7.083, 4.06, 2.856], [4.535, 5.631, 5.554], [3.84, 4.387, 5.607], [0.736, 7.025, 4.45], [7.474, 4.045, 8.97], [3.376, 8.248, 1.91], [4.728, 8.272, 7.154], [1.799, 6.414, 6.996], [1.575, 8.055, 3.783], [9.257, 1.928, 9.192], [0.667, 0.641, 9.17], [3.108, 5.671, 8.742], [5.794, 4.848, 7.473], [1.332, 5.138, 7.268], [7.415, 0.515, 6.605], [5.915, 4.467, 2.318], [7.631, 0.248, 9.021], [1.736, 3.707, 9.287], [6.159, 0.876, 6.254], [8.382, 2.534, 5.691], [5.088, 0.361, 7.096], [7.034, 8.912, 0.949], [2.497, 7.36, 2.772], [0.975, 6.266, 1.037], [2.417, 1.916, 5.641], [2.49, 3.46, 1.098], [4.78, 6.333, 1.32], [7.387, 6.397, 8.504], [3.805, 4.086, 1.162], [3.29, 0.32, 2.123], [3.923, 5.4, 0.575], [5.209, 3.56, 7.443], [8.069, 4.982, 3.265], [7.099, 2.688, 4.832], [0.148, 4.807, 6.469], [8.782, 4.294, 0.097], [8.726, 2.318, 2.838], [5.843, 0.849, 3.916], [2.372, 2.822, 4.57], [1.077, 5.655, 3.484], [3.835, 1.112, 7.49], [6.891, 7.514, 7.544], [5.727, 2.544, 8.245], [5.71, 5.877, 2.23], [8.877, 8.185, 7.718], [6.997, 2.731, 8.818], [5.523, 8.711, 0.792]], "H": [[8.798, 7.904, 1.894], [4.319, 9.05, 4.83], [8.095, 7.889, 5.021], [0.175, 0.45, 2.051], [1.367, 6.951, 0.294], [6.659, 3.652, 5.097]]}}, "structure_relaxed_by_dft": {"cubic_cell_side_angstrom": 9.335, "positions_angstrom": {"C": [[5.069, 2.175, 1.969], [7.313, 0.598, 2.05], [2.786, 4.186, 4.695], [2.415, 5.276, 3.927], [5.658, 7.246, 6.952], [5.065, 1.273, 8.382], [4.365, 6.583, 4.479], [9.127, 3.584, 6.069], [6.164, 1.553, 5.022], [0.466, 8.422, 6.659], [2.604, 0.848, 3.21], [2.123, 4.653, 8.354], [0.37, 3.26, 9.284], [8.602, 0.975, 2.37], [7.515, 8.875, 7.703], [6.378, 6.723, 3.242], [5.366, 5.913, 6.623], [5.409, 7.581, 3.998], [1.863, 0.464, 8.672], [7.893, 1.695, 9.058], [0.517, 0.376, 6.17], [0.901, 7.11, 6.055], [8.65, 1.154, 6.149], [9.05, 5.614, 0.609], [8.907, 6.266, 6.15], [3.468, 8.092, 7.678], [1.799, 2.986, 2.253], [1.685, 0.714, 5.416], [4.53, 7.777, 1.295], [7.602, 6.28, 3.723], [6.8, 5.107, 8.374], [3.236, 6.386, 3.71], [2.919, 0.034, 7.956], [8.106, 6.598, 0.43], [4.113, 3.395, 6.567], [1.973, 0.024, 4.228], [6.317, 1.582, 2.687], [8.253, 6.843, 7.368], [0.373, 3.284, 2.743], [7.302, 2.69, 3.28], [2.868, 6.778, 7.84], [4.896, 3.547, 1.863], [0.045, 4.604, 3.277], [2.364, 2.231, 3.319], [4.156, 1.137, 1.403], [1.436, 6.403, 2.244], [5.167, 8.894, 4.177], [8.484, 6.933, 4.741], [8.995, 8.861, 9.16], [4.941, 0.582, 0.353], [3.347, 2.219, 6.656], [8.286, 7.937, 0.96], [7.056, 4.061, 2.88], [4.523, 5.645, 5.542], [3.823, 4.405, 5.607], [0.72, 7.034, 4.437], [7.47, 4.053, 8.973], [3.337, 8.235, 1.873], [4.744, 8.275, 7.153], [1.82, 6.413, 6.966], [1.601, 8.065, 3.798], [9.254, 1.935, 9.227], [0.666, 0.67, 9.167], [3.118, 5.661, 8.714], [5.841, 4.852, 7.421], [1.334, 5.133, 7.259], [7.434, 0.483, 6.6], [5.909, 4.475, 2.31], [7.638, 0.254, 9.038], [1.737, 3.703, 9.282], [6.191, 0.83, 6.246], [8.413, 2.492, 5.684], [5.107, 0.36, 7.103], [7.034, 8.901, 0.962], [2.483, 7.357, 2.753], [0.965, 6.243, 1.03], [2.382, 1.965, 5.674], [2.484, 3.45, 1.101], [4.787, 6.329, 1.292], [7.379, 6.415, 8.523], [3.789, 4.097, 1.158], [3.293, 0.302, 2.117], [3.924, 5.394, 0.556], [5.245, 3.564, 7.404], [8.048, 4.992, 3.281], [7.105, 2.69, 4.864], [0.179, 4.81, 6.453], [8.781, 4.303, 0.097], [8.702, 2.313, 2.855], [5.822, 0.856, 3.925], [2.335, 2.835, 4.586], [1.057, 5.679, 3.503], [3.848, 1.118, 7.482], [6.899, 7.511, 7.575], [5.744, 2.549, 8.22], [5.716, 5.884, 2.206], [8.901, 8.169, 7.743], [7.008, 2.739, 8.811], [5.509, 8.698, 0.777]], "H": [[8.797, 7.917, 1.917], [4.306, 9.041, 4.827], [8.076, 7.918, 4.991], [0.152, 0.412, 2.115], [1.387, 6.896, 0.269], [6.663, 3.642, 5.171]]}}, "run_times": ["melt and quenches on learned NEPs in LAMMPS, and an anneal on PET-MAD-S 1.6, 6 runs (101 to 106 atoms): 5,480 to 7,563 s each on 4 vCPUs (AMD EPYC).", "r²SCAN+rVV10 relaxation in VASP, 3 runs (105 to 106 atoms): 464 to 506 s each on 16 vCPUs (AMD EPYC, Intel Xeon).", "a step, with no result, 2 runs: 43 to 50 s each on 16 vCPUs (Intel Xeon).", "r²SCAN+rVV10 elastic constants in VASP, 3 runs (105 to 106 atoms): 537 to 740 s each on 16 vCPUs (AMD EPYC, Intel Xeon).", "HSE06 levels in VASP, 2 runs (105 to 106 atoms): 43 to 98 s each on 16 vCPUs (AMD EPYC, Intel Xeon).", "r²SCAN optical spectrum in VASP, 2 runs (105 to 106 atoms): 290 to 423 s each on 16 vCPUs (AMD EPYC)."]}